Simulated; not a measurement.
{"formula": "Zn2OSe", "space_group": "I-42d", "property": "band gap", "method": {"name": "HSE06, without phonons or spin–orbit coupling, but for the values that name the coupling", "program": "dft", "known_error": "In our tests on 150 semiconductors to which it gave 1 to 4 eV, HSE06 missed the measured gap by 0.3 eV on average, and was up to about 1 eV too narrow in ionic ones."}, "notes": ["HSE06's band edges were sought on its k-mesh, at points where the ground state's bands lie at or near their edges, and where its own levels pointed to a narrower gap. So a place that symmetry doesn't fix is usually taken from those bands, and is only rough.", "Coordinates of k are in the reciprocal axes of the conventional cell."], "structure": {"cell": {"a": 5.092, "c": 10.129}, "sites": [["Zn", "8d", 0.176, 0.25, 0.125], ["O", "4a", 0, 0, 0], ["Se", "4b", 0, 0, 0.5]], "relaxed_in": "r²SCAN", "starting_structure": "a calculated one from the Alexandria database"}, "values": {"band_gap_eV": 1.83, "gap_type": "indirect, but nearly direct", "valence_top_at": "near k = (0.14, 0.14, 0)", "conduction_bottom_at": "Γ", "least_direct_gap_eV": 1.84, "least_direct_gap_at": "Γ", "band_gap_with_spin_orbit_eV": 1.81}, "ground_state": {"method": "r²SCAN", "program": "dft", "energy_above_hull_meV_per_atom": 102, "band_gap_eV": 1.15, "magnetic_order": "none"}, "notes_on_the_results": {"notes": ["At their nearest, the two edges' k-points lie 0.25 Å⁻¹ apart.", "The gap with spin–orbit coupling is HSE06's, less the 0.02 eV that the coupling takes from the gap in r²SCAN on this structure."]}, "run_times": {"this_property": ["HSE06 single point with band energies (8 atoms, 147 k-points, bands at 2 k-points): 37 s on 16 vCPUs (AMD EPYC).", "r²SCAN+SOC single point with band energies (8 atoms, 75 k-points, with a search for the band edges over many further k-points): 11 s on 16 vCPUs (AMD EPYC).", "Together these used 13 vCPU-minutes.", "Of these, the runs added for a study of the band edges with spin–orbit coupling (methods run: r²SCAN+SOC) used 2.9 vCPU-minutes.", "A calculation may also rest on runs that weren't added for it."]}}